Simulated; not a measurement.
{"formula": "BiScO4", "space_group": "Cmmm", "property": "point defect", "of": {"defect": "interstitial Sc"}, "method": {"name": "r²SCAN supercell at one k-point, searched from several starting structures in PBEsol, relaxed in VASP, given its energies by single points in our DFT code, corrected for its size, and set against HSE06's band edges", "program": "VASP 6.6.1 for the supercells' structures, with our DFT code for their energies, our DFT code for the band edges and the permittivity, and pydefect 0.10.1 for the correction", "known_error": "This sort of defect wasn't checked systematically, but donors' levels deeper than 0.1 eV were 0.4 eV from measured ones on average, and anion vacancies' 0.6 eV; formation energies were 0.5 eV off for Schottky and Frenkel pairs, nearly all in halides, and a like calculation of neutral oxygen vacancies was 0.8 eV off. All those tests but the oxygen vacancies' had VASP's energies for the supercells, and not our DFT code's. The cells weren't relaxed again in our DFT code, which would usually change the energies only slightly."}, "notes": ["Charges from +3 to +1 were calculated, in a supercell of 72 atoms whose images lie 9.7 Å apart. There, at one mean-value k-point, away from Γ, VASP relaxed eight defect structures with PBEsol, and then, with r²SCAN, the best at each charge that the defect held. A relaxation stops, often at its first step in the second functional, once it is predicted to gain under 4 meV more in the first or 8 meV in the second, and that gain is counted. One that runs out of steps may have up to 50 meV left. The size correction (after Kumagai and Oba) uses a static permittivity of 16.5 to 17.6 by axis.", "By these energies the crystal can't form from O₂ at 1000 K and 1 bar (−1.10 eV for O), so, of the growths that its competing phases allow, the one that needs the least of that gas is taken, whether or not it is the best. These energies put the crystal 20 meV per atom above its competing phases of other formulas, which is within the functional's error, so it is taken as level with them, which narrows the chemical potentials' range or fixes them. From its element at 0 K, whatever else that would form, it costs 9.64 eV less.", "Only its likeliest places were calculated, so a lower one may have been missed. Only the nearest neighbours are listed, so longer bonds may be left out."], "caution": "Some of these results are doubtful; see the notes after them.", "values": {"host_band_gap_eV": 1.75, "stable_charges": null, "transition_levels": [{"charges": "+3/+2", "above_valence_band_eV": null, "below_conduction_band_eV": null}], "formation_energy_with_fermi_level_at_valence_band_top_eV": {"+3": -1.39, "+2": null}, "formation_energy_with_fermi_level_in_mid_gap_eV": 1.23, "growth_for_these_energies": {"chemical_potentials_from_elements_at_0_K_eV": {"Sc": -9.64}, "in_equilibrium_with": ["the phases into which the crystal would decompose, in its place", "solid Sc₂O₃ from the Materials Project"]}}, "structure": {"cell": {"a": 6.735, "b": 6.992, "c": 3.282}, "sites": [["Bi", "2a", 0, 0, 0], ["Sc", "2c", 0.5, 0, 0.5], ["O", "4g", 0.3059, 0, 0], ["O", "4j", 0, 0.1952, 0.5]], "relaxed_in": "r²SCAN", "starting_structure": "a calculated one from the Alexandria database"}, "ground_state": {"method": "r²SCAN", "program": "our DFT code", "energy_above_hull_meV_per_atom": 22, "magnetic_order": "none"}, "notes_on_the_results": {"notes": ["Aligned by the mean electrostatic potential, HSE06's valence-band top lies 0.81 eV below r²SCAN's, and its conduction-band bottom 0.26 eV above r²SCAN's, whose gap is 0.67 eV with the supercell's settings. These values leave out spin–orbit coupling, which widens the ground state's gap by 0.04 eV. Unless it is said below, a deep level stays put while those edges move, so its depth changes by that edge's shift.", "The formation energies and levels are from single points in our DFT code with r²SCAN, at the same k-point, on the structures that VASP relaxed: the perfect cell's and the defect's at charges of +3, +2 and +1. The elements' energies are our DFT code's too, as the chemical potentials are. The structures, the spins, the orbitals that decide which states count, the trapped electron's binding and the band masses are VASP's. So are r²SCAN's own gap and band edges above.", "The level (+3/+2) isn't settled: at a charge of +2, the search for a trapped electron found only one that has at most a quarter of its orbital on any one atom, and whose depth this method can't give. Such a carrier can still be a small polaron that one atom shares with its neighbours. By r²SCAN or r²SCAN+rVV10, with the self-interaction taken out, most that we examined had over two thirds of their orbital on seven atoms. Whatever that state's energy, the charges +3 and +1 cross 1.52 eV above the valence-band top and 0.22 eV below the conduction-band bottom.", "At a charge of +3, it has 6 O at 2.01 to 2.14 Å. At a charge of +1, it has 6 O at 1.94 to 2.32 Å, and one Bi atom has moved 0.9 Å away from it.", "Where Sc has a partly filled d or f shell, its levels are less sure, since r²SCAN misplaces such a shell. No run was made at a negative charge, since the search stops where PBEsol shows no level of the defect's own for more electrons, so such a state isn't ruled out.", "These further numbers aren't settled. A state at a charge of +2 isn't counted, since a carrier might trap itself more deeply. If it is counted, then by r²SCAN's own states, at +3, +2 and +1, (+3/+2) lies 0.26 eV below the conduction-band bottom, and (+2/+1) lies 0.19 eV below the conduction-band bottom. At a charge of +2 the search for a trapped electron found one that is bound by 0.45 eV, but only 22% of it lies on its leading atom. The distortion that traps the electron costs 0.77 eV, so that its light would peak at 0.53 eV.", "Whether a charge more negative than +2 is stable isn't known, since that turns on an energy that this method can't give.", "These numbers aren't settled, and are only for information. The charges that came out stable are +3, +1 and 0. With the Fermi level at the valence-band top, the formation energy came out at 0.24 eV or less at a charge of +2, 1.66 eV at +1 and 3.39 eV at 0. A bound isn't a run's energy, but that of the next charge with a weakly bound carrier added. Counted from the valence-band top, the runs put the level (+3/+1) at 1.52 eV and the level (+1/0) at 1.74 eV.", "With the Fermi level less than 0.46 eV above the valence-band top its energy is below zero, so it would form until it had pushed the Fermi level back.", "The remaining notes are on the crystal's structure and ground state.", "At its size, the gap in r²SCAN is typically 20 to 40% too narrow, by our tests, and can be under half the real one."]}, "run_times": {"this_property": ["Our DFT code, r²SCAN single point, 5 runs: from 5 s (6 atoms, 128 k-points) to 70 s (73 atoms, 1 k-point, spin-polarised, charged cell) on 4 vCPUs, summing to 2.7 min.", "Our DFT code, HSE06 single point with band energies (6 atoms, 216 k-points, bands at 1 k-point): 31 s on 16 vCPUs (AMD EPYC).", "Our DFT code, r²SCAN single point with band energies (6 atoms, 216 k-points, bands at 4 k-points): 6 s on 4 vCPUs (AMD EPYC).", "Our DFT code, r²SCAN DFPT Γ-point phonons, permittivity and Born charges with their ground state (6 atoms, 512 k-points, further k-points of its own for the field's response): 42 s on 16 vCPUs (AMD EPYC).", "pydefect, finite-size charge corrections, 15 runs: 2 to 4 s each on 4 vCPUs (AMD EPYC), summing to 34 s.", "Its runs, timed or not, include those on the perfect crystal, and any on an element, but not those behind its hull of competing phases."]}}